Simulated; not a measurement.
{"formula": "Cu2(OH)3Cl", "space_group": "C2/m", "property": "Bader charges", "method": {"name": "r²SCAN+U (U = 3 eV on Cu), with Bader's analysis of the density", "program": "our DFT code", "known_error": "In our tests on over 100 crystals, our DFT code's and VASP's mean charges of an element differed by 0.01 e in the median, and by about 0.3 e at most, in perchlorates, where our DFT code's match a calculation with all the electrons."}, "notes": ["A Bader charge is not an oxidation state: in a salt it's usually smaller, and in an alloy it also counts how the atoms share the space.", "Our own script averages the atoms' charges, and gives any maximum of the density on a bond between two like atoms of a non-metal or metalloid to those atoms.", "The remaining notes are on the crystal's structure and ground state.", "A measured crystal that otherwise matches it is reported with a distortion to a lower symmetry, which the calculated one lacks.", "In our tests on ten oxides and oxychlorides of divalent Cu, the gap in r²SCAN with a U missed measured ones by 0.4 eV on average, and was from 1.0 too narrow to 0.4 too wide.", "r²SCAN+U can choose the wrong magnetic order, or give one to a crystal that really has none."], "caution": "The crystal's structure or ground state is in some doubt; see the notes after the results.", "values": {"mean_charges_e": {"Cu": 1.26, "O": -1.2, "H": 0.6, "Cl": -0.72}, "mean_basin_volumes_Å3": {"Cu": 9.9, "O": 13.5, "H": 2.1, "Cl": 27.7}}, "structure": {"cell": {"a": 10.039, "b": 6.828, "c": 6.154, "beta": 116.59}, "sites": [["Cu", "2a", 0, 0, 0], ["Cu", "2c", 0, 0, 0.5], ["Cu", "4e", 0.25, 0.25, 0], ["O", "4i", 0.2187, 0, 0.1467], ["O", "8j", 0.0458, 0.1939, 0.7611], ["H", "4i", 0.264, 0, 0.3243], ["H", "8j", 0.0224, 0.3049, 0.2832], ["Cl", "4i", 0.3101, 0, 0.6956]], "relaxed_in": "r²SCAN+U (U = 3 eV on Cu)", "starting_structure": "a calculated one from the Materials Project"}, "ground_state": {"method": "r²SCAN+U", "program": "our DFT code", "energy_above_hull_meV_per_atom": 0, "magnetic_order": "ferrimagnetic"}, "notes_on_the_results": {"notes": ["The remaining notes are on the crystal's structure and ground state.", "Its opposed Cu moments are equal, as in an antiferromagnet, and it counts as ferrimagnetic only because no symmetry relates their sites.", "In rougher runs, whose k-points may differ, another magnetic order lies only 1.8 meV per Cu above the one that is given, and has a gap in r²SCAN+U that is about 0.3 eV wider."]}, "run_times": {"this_property": ["Our DFT code, r²SCAN+U single point with Bader charges (18 atoms, 192 k-points, spin-polarised): 23 s on 16 vCPUs (AMD EPYC)."]}}